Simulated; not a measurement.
{"formula": "AlSb", "space_group": "F-43m", "property": "the elastic constants, and the bulk, shear and Young's moduli", "method": {"name": "small strains, starting from the crystal as relaxed in RPBE", "program": "our DFT code", "run_in": "RPBE", "as_run": ["Our DFT code strained the relaxed crystal, in RPBE."], "in_general": "The cell is strained slightly along each independent direction, its atoms are relaxed, and the elastic constants are read from the stresses, in the ground state's own method and magnetic order. The moduli are Hill's means for a dense polycrystal at 0 K. They say how a perfect crystal gives at first, and nothing of when it yields or breaks. Our DFT code, VASP or ABINIT gives the forces and stresses, and our own scripts fit the constants to them. Outside our DFT code they also relax the atoms, and they correct VASP's stress for its cutoff."}, "notes": ["Our DFT code strained the relaxed crystal, in RPBE."], "values": {"bulk_modulus_in_GPa": 46, "shear_modulus_in_GPa": 29, "Young's_modulus_in_GPa": 72}, "structure": {"cell": {"a": 6.277}, "sites": [["Al", "4a", 0, 0, 0], ["Sb", "4c", 0.25, 0.25, 0.25]], "relaxed_in": "RPBE", "starting_structure": "a measured one from the Crystallography Open Database"}, "notes_on_the_results": {"notes": ["Elastic constants in GPa (atoms relaxed under strains of about 1%): C₁₁ = 73.7, C₁₂ = 32.3, C₄₄ = 36.2.", "A polycrystal, by Hill's mean: bulk modulus 46.1 GPa, shear modulus 28.9 GPa, Young's modulus 71.7 GPa, Poisson's ratio 0.24."]}, "run_times": {"this_calculation": ["Our DFT code, RPBE relaxation in a fixed cell for the elastic constants, 2 runs (2 atoms, 7×7×7 k-mesh, 3 steps): 4 s each on 4 vCPUs (Intel Xeon)."]}}